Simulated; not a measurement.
{"material": "amorphous Hf₀.₅Mg₀.₅O₀.₉₁N₀.₃₉ on 4H-SiC", "family": "amorphous insulators on GaN and silicon carbide", "design": {"channel": "4H-SiC", "host": "Hf", "guest": "Mg", "share": 0.5, "nitrogen": 0.3}, "what": "one cell of amorphous Hf₀.₅Mg₀.₅O₀.₉₁N₀.₃₉", "formula": "Hf25Mg25N20O45", "method": "Quenched from the melt with the learned potential PET-MAD, which also gave the vibrations, and relaxed with its cell in r²SCAN (our DFT code). The gap with vibrations is from one snapshot, so its difference from the gap at rest is noisy. A gap is at Γ. It passes over one filled level for every 20 anions, and up to as many empty ones that are spread over fewer than ten atoms. The optical permittivity is from r²SCAN in VASP.", "check_against_measurements": {"summary": "Barriers for holes were compared with 18 photoemission values from three groups, mostly of simple oxides on GaN. A change of insulator within one group's values was 0.63 eV off, against 1.03 eV for predicting no change, but among the metal oxides alone it was hardly better than predicting no change. Barriers for electrons failed the same check (1.6 eV off, no better than no change), and oxynitrides, the interface's own dipole and the other properties are unchecked.", "properties": {"barrier for holes": {"bar": "missed, with an error in a change of 0.63 eV, where 0.5 was allowed and predicting no change gives 1.03", "least_change_taken_as_resolved": "0.65 eV"}}, "failed": {"barrier for electrons": "an error in a change of 1.63 eV, against a bar of 0.50 and 1.60 for predicting no change"}}, "known_limit": "Against 12 measured cases on GaN and SiC, ten of this method's conduction edges were within about 0.8 eV, as often high as low. MgO's was about 3 eV too low, and that of an oxide of Al and Ti 1.5 eV too high. So a change in the barrier for electrons between insulators was no better than predicting none.", "caveats": ["By our own rule, a cell is partly crystallised if its cations' strongest Bragg peak is over half a perfect crystal's. Glassy ones have 0.15 to 0.4 of it, and some lie between.", "The hybrid's gaps of these glasses can miss those of real films by about 2 eV either way. Silica's is 9.9 eV against a measured 8.9 (Afanas'ev and Stesmans, 2000), and MgO's barriers on GaN are 2.3 eV for holes and 0.1 for electrons, against a measured 1.2 and 2.8 (Supardan and colleagues, 2019)."], "quench_ps": 14.1, "partly_crystallised": false, "density_g_cm3": 6.962, "optical_permittivity_zz": 4.343, "gap_ev": {"r2scan": 3.25, "hse06": 4.023, "dielectric_dependent_pbe0": 4.593, "dielectric_dependent_pbe0_with_vibrations": 4.368}, "cations": {"Hf": {"anions_around": 5.76, "median_bond_angstrom": 2.133}, "Mg": {"anions_around": 4.64, "median_bond_angstrom": 2.057}}, "largest_force_left_ev_angstrom": 0.012, "structure_from_learned_potential": {"lattice_angstrom": [[11.329, 0.0, 0.0], [0.0, 11.329, 0.0], [0.0, 0.0, 11.329]], "sites_fractional": [["O", 0.9754, 0.8485, 0.496], ["O", 0.003, 0.3132, 0.9651], ["O", 0.5498, 0.6453, 0.1715], ["N", 0.3371, 0.2054, 0.3188], ["Hf", 0.176, 0.1986, 0.2411], ["O", 0.4428, 0.2023, 0.7988], ["O", 0.7166, 0.2284, 0.9106], ["Hf", 0.6902, 0.403, 0.8892], ["Mg", 0.6343, 0.7041, 0.0162], ["Hf", 0.4298, 0.9178, 0.5507], ["N", 0.0523, 0.4863, 0.5294], ["Hf", 0.499, 0.9685, 0.0249], ["Mg", 0.864, 0.208, 0.5991], ["Mg", 0.0662, 0.9982, 0.8292], ["Hf", 0.6449, 0.4318, 0.5584], ["O", 0.1054, 0.5933, 0.3189], ["Hf", 0.1224, 0.3025, 0.8385], ["Mg", 0.2285, 0.8648, 0.2542], ["Hf", 0.2467, 0.5207, 0.2011], ["Hf", 0.0364, 0.6839, 0.4775], ["O", 0.0754, 0.8052, 0.1661], ["N", 0.6525, 0.609, 0.576], ["O", 0.8942, 0.9823, 0.8086], ["O", 0.5524, 0.3678, 0.0114], ["Hf", 0.4654, 0.0914, 0.2536], ["Mg", 0.4029, 0.7273, 0.1142], ["O", 0.2822, 0.0038, 0.5953], ["N", 0.9454, 0.6558, 0.6405], ["O", 0.2513, 0.3072, 0.6467], ["N", 0.4076, 0.4246, 0.1875], ["O", 0.6908, 0.5381, 0.0125], ["Hf", 0.9424, 0.4513, 0.6742], ["O", 0.3067, 0.6898, 0.2496], ["Mg", 0.9709, 0.6697, 0.2148], ["Mg", 0.8044, 0.0821, 0.911], ["O", 0.6843, 0.8021, 0.3252], ["Mg", 0.3341, 0.075, 0.75], ["Mg", 0.8199, 0.5105, 0.4082], ["N", 0.819, 0.5145, 0.8121], ["O", 0.0913, 0.2378, 0.4091], ["O", 0.6358, 0.0024, 0.8838], ["N", 0.51, 0.2945, 0.5384], ["O", 0.985, 0.1686, 0.1921], ["N", 0.6252, 0.0037, 0.1563], ["Hf", 0.302, 0.6744, 0.4221], ["Mg", 0.8638, 0.8527, 0.9265], ["O", 0.1998, 0.6645, 0.5853], ["Mg", 0.2516, 0.062, 0.9836], ["N", 0.395, 0.9167, 0.1779], ["N", 0.8002, 0.7507, 0.0752], ["Mg", 0.605, 0.1512, 0.7902], ["Mg", 0.1151, 0.2027, 0.5818], ["Hf", 0.6374, 0.8996, 0.7366], ["Mg", 0.5216, 0.8601, 0.308], ["O", 0.7771, 0.1656, 0.4295], ["Mg", 0.6051, 0.6526, 0.3906], ["O", 0.7611, 0.323, 0.1383], ["O", 0.5308, 0.0342, 0.6496], ["N", 0.6375, 0.4675, 0.3542], ["O", 0.1915, 0.8152, 0.4203], ["Hf", 0.3818, 0.3036, 0.0395], ["Hf", 0.9473, 0.341, 0.128], ["O", 0.1803, 0.1321, 0.8263], ["Hf", 0.0159, 0.9791, 0.1444], ["O", 0.7227, 0.7651, 0.8366], ["O", 0.8927, 0.9504, 0.2861], ["N", 0.4562, 0.749, 0.4567], ["O", 0.4895, 0.7842, 0.9755], ["N", 0.5167, 0.0091, 0.4154], ["N", 0.9911, 0.7207, 0.9035], ["O", 0.9458, 0.5272, 0.1061], ["Mg", 0.3825, 0.8118, 0.8408], ["O", 0.0856, 0.8797, 0.7037], ["Hf", 0.2182, 0.4822, 0.5972], ["Hf", 0.7775, 0.6655, 0.6954], ["Hf", 0.4226, 0.3398, 0.7009], ["Mg", 0.4848, 0.6554, 0.6283], ["N", 0.4591, 0.1449, 0.0641], ["O", 0.5929, 0.4004, 0.7432], ["Hf", 0.4295, 0.3475, 0.3659], ["Mg", 0.1389, 0.7607, 0.0046], ["O", 0.2992, 0.3763, 0.8933], ["Hf", 0.7593, 0.8934, 0.1823], ["O", 0.9942, 0.0752, 0.5525], ["Hf", 0.8682, 0.6096, 0.9759], ["O", 0.1138, 0.9568, 0.9931], ["O", 0.1478, 0.0211, 0.2584], ["O", 0.2281, 0.2058, 0.0696], ["Hf", 0.6138, 0.1361, 0.5104], ["Mg", 0.2659, 0.5482, 0.8785], ["O", 0.1244, 0.4997, 0.7708], ["Hf", 0.5898, 0.4765, 0.1661], ["O", 0.8629, 0.9882, 0.0469], ["N", 0.0028, 0.2844, 0.7065], ["Mg", 0.7398, 0.296, 0.3144], ["O", 0.887, 0.6638, 0.373], ["O", 0.9001, 0.3897, 0.3137], ["Mg", 0.1286, 0.9351, 0.537], ["O", 0.2403, 0.7205, 0.8485], ["Mg", 0.8176, 0.8227, 0.4339], ["O", 0.7198, 0.137, 0.6594], ["O", 0.3647, 0.9743, 0.8905], ["O", 0.7599, 0.8497, 0.6127], ["Hf", 0.086, 0.7112, 0.7535], ["Mg", 0.6378, 0.2045, 0.0815], ["Hf", 0.0634, 0.409, 0.3701], ["N", 0.3016, 0.4803, 0.4256], ["N", 0.1283, 0.3803, 0.2013], ["O", 0.3783, 0.5215, 0.6931], ["Mg", 0.9175, 0.9347, 0.6415], ["O", 0.5745, 0.2355, 0.2883], ["N", 0.8125, 0.3934, 0.5591], ["N", 0.4871, 0.8149, 0.7], ["O", 0.2518, 0.6067, 0.0468], ["Mg", 0.9399, 0.101, 0.379]]}, "structure_after_r2scan": {"lattice_angstrom": [[11.442, -0.092, 0.07], [-0.092, 11.333, 0.088], [0.07, 0.088, 11.167]], "sites_fractional": [["O", 0.9972, 0.8363, 0.4828], ["O", 0.0084, 0.3125, 0.9644], ["O", 0.5427, 0.6539, 0.1719], ["N", 0.338, 0.2012, 0.3225], ["Hf", 0.1797, 0.1979, 0.2424], ["O", 0.442, 0.2159, 0.8207], ["O", 0.7144, 0.2277, 0.8973], ["Hf", 0.6885, 0.4033, 0.8926], ["Mg", 0.6316, 0.7111, 0.004], ["Hf", 0.4074, 0.9256, 0.543], ["N", 0.0502, 0.4766, 0.5344], ["Hf", 0.4999, 0.9692, 0.0208], ["Mg", 0.8609, 0.1915, 0.6001], ["Mg", 0.0673, 0.9982, 0.8253], ["Hf", 0.6411, 0.431, 0.5644], ["O", 0.0985, 0.5874, 0.3206], ["Hf", 0.1239, 0.3039, 0.8323], ["Mg", 0.2378, 0.8715, 0.2583], ["Hf", 0.2468, 0.5193, 0.2085], ["Hf", 0.0244, 0.6635, 0.482], ["O", 0.0749, 0.8043, 0.1715], ["N", 0.6536, 0.6077, 0.5808], ["O", 0.8961, 0.9826, 0.8028], ["O", 0.5597, 0.3646, 0.0219], ["Hf", 0.4609, 0.0878, 0.253], ["Mg", 0.3981, 0.7303, 0.1141], ["O", 0.2671, 0.0334, 0.5971], ["N", 0.942, 0.6476, 0.6454], ["O", 0.2503, 0.3128, 0.6542], ["N", 0.4065, 0.4232, 0.1888], ["O", 0.6847, 0.5428, 0.0135], ["Hf", 0.934, 0.4419, 0.6781], ["O", 0.2965, 0.6964, 0.253], ["Mg", 0.9741, 0.6645, 0.2181], ["Mg", 0.8025, 0.081, 0.9036], ["O", 0.6896, 0.805, 0.3251], ["Mg", 0.3426, 0.0865, 0.7472], ["Mg", 0.8133, 0.4984, 0.4001], ["N", 0.8184, 0.5148, 0.8189], ["O", 0.0971, 0.233, 0.4128], ["O", 0.6334, 0.0015, 0.8751], ["N", 0.5035, 0.3015, 0.5496], ["O", 0.9902, 0.1649, 0.1969], ["N", 0.6304, 0.0075, 0.1467], ["Hf", 0.309, 0.6812, 0.426], ["Mg", 0.8626, 0.8531, 0.9225], ["O", 0.1897, 0.6675, 0.5748], ["Mg", 0.2487, 0.064, 0.9793], ["N", 0.4011, 0.9156, 0.1795], ["N", 0.7941, 0.7541, 0.071], ["Mg", 0.5959, 0.1522, 0.7843], ["Mg", 0.1285, 0.1834, 0.586], ["Hf", 0.6404, 0.9168, 0.7156], ["Mg", 0.5254, 0.8526, 0.3101], ["O", 0.7766, 0.1607, 0.4302], ["Mg", 0.6168, 0.6548, 0.3971], ["O", 0.7711, 0.3021, 0.1331], ["O", 0.5042, 0.0539, 0.6496], ["N", 0.6359, 0.466, 0.3515], ["O", 0.2595, 0.8576, 0.4381], ["Hf", 0.3883, 0.3017, 0.0353], ["Hf", 0.9497, 0.335, 0.1273], ["O", 0.181, 0.1348, 0.8245], ["Hf", 0.0182, 0.9765, 0.1456], ["O", 0.7137, 0.774, 0.8287], ["O", 0.8928, 0.948, 0.2881], ["N", 0.4665, 0.7378, 0.4544], ["O", 0.4845, 0.7864, 0.9707], ["N", 0.5169, 0.0016, 0.4169], ["N", 0.9891, 0.7211, 0.9067], ["O", 0.9396, 0.5239, 0.1113], ["Mg", 0.3817, 0.8194, 0.8345], ["O", 0.0851, 0.8762, 0.7022], ["Hf", 0.2165, 0.4834, 0.5963], ["Hf", 0.774, 0.6692, 0.6966], ["Hf", 0.4162, 0.3534, 0.718], ["Mg", 0.49, 0.6647, 0.6274], ["N", 0.4638, 0.1457, 0.0692], ["O", 0.5865, 0.4133, 0.7515], ["Hf", 0.4265, 0.345, 0.3728], ["Mg", 0.1379, 0.764, 0.0059], ["O", 0.3069, 0.3851, 0.8898], ["Hf", 0.7596, 0.8965, 0.1779], ["O", 0.9914, 0.068, 0.5489], ["Hf", 0.8639, 0.6095, 0.9813], ["O", 0.1152, 0.9542, 0.9913], ["O", 0.1533, 0.0201, 0.2538], ["O", 0.2345, 0.2068, 0.0684], ["Hf", 0.6035, 0.1369, 0.501], ["Mg", 0.2663, 0.5543, 0.879], ["O", 0.1251, 0.5019, 0.7739], ["Hf", 0.5802, 0.4876, 0.1688], ["O", 0.8696, 0.9902, 0.0436], ["N", 0.0019, 0.2772, 0.7066], ["Mg", 0.7381, 0.2861, 0.3096], ["O", 0.8787, 0.655, 0.374], ["O", 0.8983, 0.3774, 0.3168], ["Mg", 0.1342, 0.9346, 0.5343], ["O", 0.238, 0.7256, 0.847], ["Mg", 0.8312, 0.8268, 0.4234], ["O", 0.7124, 0.1004, 0.6534], ["O", 0.3655, 0.9809, 0.8898], ["O", 0.7708, 0.8445, 0.6033], ["Hf", 0.0841, 0.7073, 0.7557], ["Mg", 0.6421, 0.1972, 0.0739], ["Hf", 0.0591, 0.4, 0.3735], ["N", 0.2985, 0.4823, 0.4229], ["N", 0.1288, 0.3787, 0.2035], ["O", 0.3734, 0.5336, 0.6932], ["Mg", 0.9248, 0.9261, 0.6372], ["O", 0.5727, 0.2236, 0.319], ["N", 0.8046, 0.3824, 0.5665], ["N", 0.4858, 0.8301, 0.6877], ["O", 0.2545, 0.6087, 0.0506], ["Mg", 0.9374, 0.1022, 0.3767]]}, "run_times": ["r²SCAN and HSE06 on the channel's crystal in our DFT code (8 atoms): 8 s on 16 vCPUs (Intel Xeon).", "melt, quench and vibrations of the glass with PET-MAD, 6 runs (115 atoms): 2,309 to 3,335 s each on 4 vCPUs (AMD EPYC).", "r²SCAN relaxation of the glass in our DFT code, 6 runs (115 atoms): 183 to 632 s each on 16 vCPUs (AMD EPYC, Intel Xeon).", "levels of the glass in our DFT code, once with HSE06 and twice with dielectric-dependent PBE0, 6 runs (115 atoms): 439 to 1,338 s each on 16 vCPUs (AMD EPYC, Intel Xeon).", "melt and quench of the insulator on the channel with PET-MAD, 10 runs (289 atoms): 1,549 to 2,110 s each on 16 vCPUs (AMD EPYC).", "r²SCAN relaxation of the stack in our DFT code, 10 runs (385 atoms): 324 to 652 s each on 16 vCPUs (Intel Xeon)."]}